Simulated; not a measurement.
{"formula": "CuCdGaS3", "space_group": "Cm", "property": "point defect", "of": {"defect": "Mn on Cu's site"}, "method": {"name": "r²SCAN supercell at one k-point, searched from several starting structures in PBEsol, corrected for its size, and set against HSE06's band edges", "program": "VASP 6.6.1, with our DFT code for the band edges and the permittivity, and pydefect 0.10.1 for the correction", "known_error": "Twenty-nine levels of Ti to Cu, nearly all in tetrahedral semiconductors, were 0.2 eV from measured ones on average, but both in gaps of over 3.5 eV were 0.8 too high; formation energies were 0.5 eV off for Schottky and Frenkel pairs, nearly all in halides, and a like calculation of neutral oxygen vacancies was 0.8 eV off."}, "notes": ["Charges from +4 to −2 were calculated, in a supercell of 48 atoms whose images lie 9.5 Å apart. There, at one mean-value k-point, away from Γ, VASP relaxed 39 defect structures with PBEsol, and then, with r²SCAN, the best at each charge that the defect held. A relaxation stops, often at its first step in the second functional, once it is predicted to gain under 4 meV more in the first or 8 meV in the second, and that gain is counted. One that runs out of steps may have up to 50 meV left. The size correction (after Kumagai and Oba) uses a static permittivity of 9.8 to 11.1 by axis.", "Where Mn has a partly filled d or f shell, its levels are less sure, since r²SCAN misplaces such a shell.", "Only the nearest neighbours are listed, so longer bonds may be left out.", "The remaining notes are on the crystal's structure and ground state.", "r²SCAN puts Cu's and Ag's filled d levels too high, so such a compound's gap is typically 0.6 to 1.1 eV too narrow, and can close."], "caution": "Some of these results are doubtful; see the notes after them.", "structure": {"cell": {"a": 12.859, "b": 3.847, "c": 5.548, "beta": 115.39}, "sites": [["Cu", "2a", 0, 0, 0], ["Cd", "2a", 0.3315, 0, 0.3166], ["Ga", "2a", 0.6579, 0, 0.6318], ["S", "2a", 0.1497, 0, 0.87], ["S", "2a", 0.5075, 0, 0.2279], ["S", "2a", 0.8307, 0, 0.6121]], "relaxed_in": "r²SCAN", "starting_structure": "a calculated one, made by putting other elements into a structure from the Materials Project or the Crystallography Open Database and relaxing it with the learned potential PET-OMat"}, "values": {"host_band_gap_eV": 1.42, "stable_charges": [1, 0], "further_charges_may_be_stable": true, "transition_levels": [{"charges": "+1/0", "above_valence_band_eV": null, "below_conduction_band_eV": null}], "formation_energy_with_fermi_level_at_valence_band_top_eV": {"+1": -0.6, "0": null}, "formation_energy_with_fermi_level_in_mid_gap_eV": 0.11, "growth_for_these_energies": {"favours_the_defect": "most", "chemical_potentials_from_elements_at_0_K_eV": {"Mn": -1.11, "Cu": -0.17}, "in_equilibrium_with": ["the phases into which the crystal would decompose, in its place", "solid CuGaS₂ from the Materials Project", "solid GaS from the Materials Project", "solid MnS from the Materials Project"]}, "unpaired_electrons": {"+1": 5}}, "ground_state": {"method": "r²SCAN", "program": "our DFT code", "energy_above_hull_meV_per_atom": 28, "magnetic_order": "none"}, "notes_on_the_results": {"notes": ["Aligned by the mean electrostatic potential, HSE06's valence-band top lies 0.68 eV below r²SCAN's, and its conduction-band bottom 0.17 eV above r²SCAN's, whose gap is 0.57 eV with the supercell's settings. Unless it is said below, a deep level stays put while those edges move, so its depth changes by that edge's shift.", "The level (+1/0) isn't given: a further electron may well be held like the one before it, but this method can't show how deeply. It isn't known whether the defect can turn negative.", "At a charge of +1, with five unpaired electrons and 96% of the atoms' spin on one Mn, it has 4 S at 2.39 to 2.44 Å, where Cu had 4 S at 2.28 to 2.33 Å.", "These energies put the crystal 28 meV per atom above its competing phases of other formulas, which is within the functional's error, so it is taken as level with them, which narrows the chemical potentials' range or fixes them.", "These further numbers aren't settled. By r²SCAN's own states, at +2, +1, 0, −1 and −2, (+1/0) lies 0.56 eV inside the conduction band.", "These numbers aren't settled, and are only for information. With the Fermi level at the valence-band top, the formation energy came out at 0.79 eV or less at a charge of 0. A bound isn't a run's energy, but that of the next charge with a weakly bound carrier added.", "With the Fermi level at the valence-band top, the formation energy is 2.22 eV at a charge of +2 and 6.62 eV at −2. By these runs those charges are never stable, and in a larger cell the defect may not keep them.", "Elemental Mn is taken as antiferromagnetic, body-centred cubic δ-Mn. That came out below α-Mn, the real form at room temperature, in the collinear magnetic orders that we calculated. With the Fermi level less than 0.60 eV above the valence-band top its energy is below zero, so it would form until it had pushed the Fermi level back."]}, "run_times": {"this_property": ["Our DFT code, r²SCAN single point (6 atoms, 64 k-points): 9 s on 4 vCPUs (AMD EPYC).", "Our DFT code, HSE06 single point with band energies (6 atoms, 135 k-points, bands at 1 k-point): 70 s on 16 vCPUs (AMD EPYC).", "Our DFT code, r²SCAN single point with band energies (6 atoms, 144 k-points, bands at 4 k-points): 10 s on 4 vCPUs (AMD EPYC).", "Our DFT code, r²SCAN DFPT Γ-point phonons, permittivity and Born charges with their ground state (6 atoms, 320 k-points, further k-points of its own for the field's response): 63 s on 16 vCPUs (AMD EPYC).", "pydefect, finite-size charge corrections, 37 runs: 1 to 3 s each on 4 vCPUs (AMD EPYC), summing to 83 s.", "Its runs, timed or not, include those on the perfect crystal, and any on an element, but not those behind its hull of competing phases."]}}